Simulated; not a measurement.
{"formula": "PbZrS3", "space_group": "Pnma", "property": "Seebeck coefficient against doping and temperature", "of": {"carriers": "holes"}, "method": {"name": "Boltzmann equation at a constant relaxation time, on HSE06's bands with spin–orbit coupling, as our own script fitted them to its levels and r²SCAN's", "program": "The DFT code and BoltzTraP2 26.3.1", "known_error": "In our only tests with gaps over 1 eV in r²SCAN, on three oxides and TiCoSb, whose gaps reach 2.2 eV, it fell short of all 14 measured coefficients, typically by a third. Our checks add no k-points between the lines that a note describes, so a value can occasionally be off by several times what they show, above all where many bands cross near an edge, as in a supercell."}, "notes": ["Each mass is that of one parabolic band with as many holes and the same conductivity or Seebeck coefficient.", "The values without an axis are for grains of all orientations side by side.", "While one sign of carrier conducts, the coefficient depends on how the relaxation time changes with energy, and not on its length. The second set of values has scattering in proportion to the density of states, which in doped crystals missed measurements by more, nearly always falling short, and sometimes had the wrong sign.", "The highest power factor is sought among the dopings of 10¹⁷ to 10²¹ per cm³ that give the coefficient the carriers' own sign, and leave the Fermi level within 0.5 eV of the gap.", "Doping only moves the Fermi level in the static crystal's bands, which is crude at 10²¹ per cm³. Phonon drag and polarons are left out, and whether the crystal can be so doped or so heated isn't calculated."], "caution": "The crystal's structure or ground state is in some doubt; see the notes after the results.", "values": {"net_doping_per_cm3": [1e+18, 1e+19, 1e+20, 1e+21], "seebeck_coefficient_microvolt_per_K": {"300 K": [534, 337, 158, 34], "600 K": [626, 428, 235, 75], "900 K": [679, 481, 286, 116]}, "seebeck_coefficient_with_scattering_by_density_of_states_microvolt_per_K": {"300 K": [481, 286, 117, 7], "600 K": [573, 376, 186, 30], "900 K": [623, 425, 230, 57]}, "seebeck_coefficient_by_axis_microvolt_per_K": {"a": {"300 K": [517, 320, 144, 21], "600 K": [611, 413, 222, 60], "900 K": [663, 465, 270, 98]}, "b": {"300 K": [550, 354, 172, 46], "600 K": [644, 446, 253, 87], "900 K": [697, 499, 303, 127]}, "c": {"300 K": [533, 336, 149, -3], "600 K": [599, 400, 204, 45], "900 K": [646, 448, 252, 98]}}, "conductivity_over_relaxation_time_1e18_per_ohm_m_s": {"300 K": [0.028, 0.28, 2.6, 19], "600 K": [0.024, 0.24, 2.3, 17], "900 K": [0.02, 0.2, 2.0, 16]}, "conductivity_over_relaxation_time_by_axis_1e18_per_ohm_m_s": {"a": {"300 K": [0.035, 0.34, 2.9, 18], "600 K": [0.026, 0.26, 2.4, 16], "900 K": [0.021, 0.2, 2.0, 14]}, "b": {"300 K": [0.036, 0.36, 3.5, 34], "600 K": [0.035, 0.35, 3.5, 31], "900 K": [0.032, 0.32, 3.2, 28]}, "c": {"300 K": [0.014, 0.14, 1.3, 4.4], "600 K": [0.01, 0.1, 0.96, 4.4], "900 K": [0.0077, 0.076, 0.72, 4.3]}}, "undoped_seebeck_coefficient_microvolt_per_K": {"900 K": -203}, "undoped_seebeck_coefficient_with_scattering_by_density_of_states_microvolt_per_K": {"900 K": 169}, "undoped_seebeck_coefficient_by_axis_microvolt_per_K": {"a": {"900 K": -66}, "b": {"900 K": -363}, "c": {"900 K": 586}}, "undoped_conductivity_over_relaxation_time_1e18_per_ohm_m_s": {"900 K": 4.8e-05}, "undoped_conductivity_over_relaxation_time_by_axis_1e18_per_ohm_m_s": {"a": {"900 K": 4.3e-05}, "b": {"900 K": 8.9e-05}, "c": {"900 K": 1e-05}}, "undoped_carriers_of_each_sign_per_cm3": {"900 K": 1000000000000000.0}, "fermi_level_below_the_valence_band_top_eV": {"300 K": [-0.1, -0.04, 0.04, 0.22], "600 K": [-0.25, -0.13, 0.0, 0.2], "900 K": [-0.43, -0.26, -0.07, 0.18]}, "conductivity_mass_in_electron_masses": {"300 K": [1.0, 1.0, 1.1, 1.5], "600 K": [1.2, 1.2, 1.2, 1.7], "900 K": [1.4, 1.4, 1.4, 1.8]}, "seebeck_mass_in_electron_masses": {"300 K": [1.4, 1.4, 1.4, 1.1], "600 K": [1.4, 1.4, 1.4, 1.3], "900 K": [1.4, 1.4, 1.4, 1.4]}, "highest_power_factor_over_relaxation_time_1e10_W_per_m_K2_s": {"300 K": 6.4, "600 K": 15, "900 K": 23}, "doping_at_that_power_factor_per_cm3": {"300 K": 1e+20, "600 K": 3e+20, "900 K": 5e+20}, "seebeck_coefficient_at_that_power_factor_microvolt_per_K": {"300 K": 137, "600 K": 161, "900 K": 163}, "gap_of_these_bands_eV": 1.99}, "structure": {"cell": {"a": 9.239, "b": 3.801, "c": 14.027}, "sites": [["Pb", "4c", 0.026, 0.25, 0.1734], ["Zr", "4c", 0.1659, 0.25, 0.5482], ["S", "4c", 0.0084, 0.25, 0.3952], ["S", "4c", 0.1708, 0.25, 0.9897], ["S", "4c", 0.2717, 0.25, 0.714]], "relaxed_in": "r²SCAN", "starting_structure": "a measured one from the Crystallography Open Database"}, "ground_state": {"method": "r²SCAN", "program": "dft", "energy_above_hull_meV_per_atom": 0, "magnetic_order": "none"}, "notes_on_the_results": {"notes": ["The bands are r²SCAN's, corrected by a fit to HSE06's own levels at 36 k-points. Near the edges the fit misses a point that is left out of it by about 4 meV, on average.", "The bands have a gap of 1.99 eV, against a gap of 1.58 eV in r²SCAN with spin–orbit coupling.", "The sums count the calculated bands' states within 1.2 eV of the band edges, with BoltzTraP2's limit on the Fermi function's argument (fd._FD_XMAX) set to 60. For the second set, our script finds the mean squared velocity at each energy in bins of 0.005 meV, on up to eight randomly shifted k-meshes.", "BoltzTraP2 interpolated the bands from 702 k-points that symmetry leaves distinct, and misses further points near the edges by about 1 meV. The crystal's lattice planes lie up to 14.0 Å apart, so each k-point near a band edge was put on a line of 16 across the zone, at right angles to those planes. As a check, the sums were repeated with lines of half as many, and with a Fourier series that is smoother from one line to the next, each time with other random shifts. That changes the given tables of Seebeck coefficients and conductivities by 5% or less, with a coefficient's size taken as at least 86 μV/K and at most 500.", "The undoped values hang on the gap, and the coefficient above all on the assumption that electrons and holes have the same relaxation time. At 900 K the two sets disagree even in its sign, so the bands alone don't settle it. At 900 K they hold only for a perfect crystal, since a real one's defects can outnumber so few carriers. At 300 and 600 K so few carriers cross the gap that they aren't given.", "The remaining notes are on the crystal's structure and ground state.", "Spin–orbit coupling narrows the gap in r²SCAN little, if at all. In our tests on such compounds of Pb, Bi or Po, that gap was typically 20 to 30% narrower than HSE06's, which may itself be too wide."]}, "run_times": {"this_property": ["r²SCAN+SOC single point with band energies, 7 runs (20 atoms, 20 k-points): from 13 s (bands at 6 k-points) to 98 s (bands at 61 k-points) on 16 vCPUs, summing to 5.3 min.", "Gaussian-process model of a hybrid's correction to the bands, 3 runs: 2 to 3 s each on 4 vCPUs (AMD EPYC), summing to 7 s.", "HSE06+SOC single point with band energies, 3 runs (20 atoms, 10 k-points, light settings): from 2.5 min (bands at 12 k-points) to 3.3 min (bands at 9 k-points) on 32 vCPUs, summing to 8.5 min.", "r²SCAN+SOC single point with band energies, 6 runs (20 atoms, 20 k-points): from 67 s to 3.2 min (both of those: bands at 78 k-points) on 16 vCPUs (Intel Xeon), summing to 13 min.", "BoltzTraP2, band interpolation and Boltzmann transport, 3 runs (20 atoms, 19 bands): from 13 s (371 irreducible k-points) to 21 s (702 irreducible k-points) on 4 vCPUs (AMD EPYC), summing to 49 s.", "Together these used 9.6 vCPU-hours."]}}